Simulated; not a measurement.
{"property": "migration barrier of a dopant or an impurity", "host": "TiSi2", "host_structure": "C54", "guest": "Zr", "defect": "Zr on a site of Ti, paired with a vacancy of Ti", "definition": "The highest point of the lowest path that was found on which the guest can travel without end in at least one direction, counted from the defect's lowest form (a form is a relaxed local minimum). As for diffusion in equilibrium, the path needn't pass through that form, though a guest that starts there has to get out of it first. Only paths on which the vacancy stays within 4.9 Å of the guest's site count, so the path has any way that the vacancy needs round the guest as well as their exchange. At most one host atom may be on a site of another element, and it has to stay near the guest. It leaves out the energy to form the vacancy.", "method": "Plane-wave PAW DFT in our DFT code, on the host's r²SCAN lattice, with the supercell fixed and all atoms free. Forms were relaxed from many starts and joined by climbing-image elastic bands, in r²SCAN at 420 eV, in 96 sites with 2×2×2 k-points. In all it took 36 relaxations and 54 bands in r²SCAN. r²SCAN's barrier is from single points on the deciding structures, at 520 eV with 4×4×4 k-points. It has no spin polarisation. There is no zero-point, thermal, spin–orbit or added dispersion term.", "known_errors": "r²SCAN missed 10 measured activation energies of solutes in Cu and Al by 0.23 eV on average (at worst 0.56 too low). No other host was checked. The search can miss a lower form or path. A second one, with other random starts and twice the effort, moved 3 of 97 barriers by over 0.1 eV. VASP, on the same structures, came within 0.02 eV of 18 r²SCAN barriers of closed-shell defects in hosts with a gap, on average, and 0.11 at worst.", "migration_barrier_eV": {"r2SCAN": 3.97}, "r2SCAN_barrier_is_for_travel": "in all three dimensions, to within about 0.05 eV", "highest_hop_in_which_the_guest_moves": {"top_over_the_lowest_form_eV": {"r2SCAN": 3.97}, "top_over_its_own_lower_end_in_r2SCAN_as_relaxed_eV": 3.8}, "directions": {"about": "These are r²SCAN's as relaxed, and those by extent count from form A. Directions and planes are in the conventional cell, and stand for their equivalents, which together may span more dimensions than one path does. All but the lowest had a lighter search, and so are upper bounds.", "r2SCAN_barriers_by_extent_of_travel_eV": {"along [1 -1 0]": 3.89, "in all three dimensions": 3.9}}, "path": {"about": "Structures and energies here are r²SCAN's as relaxed, before the final single points, and energies count from form A. A letter stands for all of a form's copies by symmetry, and a hop may be taken either way. Up to five of the lowest forms are listed, with those on the path. Other atoms than those named may lie well off their sites.", "forms": {"A": {"r2SCAN_energy_eV": 0.0, "is": "Zr on a site of Ti, with a site of Ti empty 4.7 Å from its own. Nearest to the guest are 10 Si at 2.62 to 2.87 Å and 4 Ti at 3.17 to 3.23 Å."}, "B": {"r2SCAN_energy_eV": 0.03, "is": "Zr on a site of Ti, with a site of Ti empty 4.9 Å from its own. Nearest to the guest are 10 Si at 2.61 to 2.84 Å and 4 Ti at 3.16 to 3.22 Å."}, "C": {"r2SCAN_energy_eV": 0.06, "is": "Zr on a site of Ti, with a site of Ti empty 4.8 Å from its own. Nearest to the guest are 10 Si at 2.62 to 2.84 Å and 4 Ti at 3.17 to 3.20 Å."}, "D": {"r2SCAN_energy_eV": 0.08, "is": "Zr on a site of Ti, with a site of Ti empty 4.8 Å from its own. Nearest to the guest are 10 Si at 2.62 to 2.85 Å and 4 Ti at 3.18 to 3.20 Å."}, "E": {"r2SCAN_energy_eV": 0.13, "is": "Zr on a site of Ti, with a site of Ti empty 3.2 Å from its own. Nearest to the guest are 10 Si at 2.61 to 2.83 Å and 3 Ti at 3.17 to 3.20 Å."}, "F": {"r2SCAN_energy_eV": 3.75, "is": "Zr between the sites, which leaves two sites empty, 4.7 Å apart. Nearest to the guest are 6 Si at 2.56 to 2.78 Å."}}, "hops": [{"hop": 1, "between": ["A", "C"], "largest_moves": "Ti by 3.3 Å", "r2SCAN_energies_along_it_eV": [0.0, 0.63, 2.14, 3.44, 3.9, 3.65, 2.9, 1.81, 0.41, 0.06]}, {"hop": 2, "between": ["A", "F"], "largest_moves": "Zr by 2.2 Å, Si by 1.4 Å and Si by 1.3 Å", "r2SCAN_energies_along_it_eV": [0.0, 0.31, 0.95, 1.97, 2.89, 3.63, 3.8, 3.76, 3.75], "is_the_highest": true}], "a_sequence_of_hops_that_repeats": [1, 1, 2, 2], "at_the_highest_saddle": "Nearest to the guest are 4 Si at 2.54 to 2.68 Å, 3 Si at 2.94 to 3.07 Å and 1 Ti at 3.11 Å."}, "r2SCAN_as_relaxed_by_sites_in_the_supercell_eV": {"96": 3.89}, "structures": {"about": "The cells are the host's r²SCAN ones. The atoms are those within 4.5 Å of the guest, in Å from it, as r²SCAN relaxed them. The saddle needn't lie beside the lowest form.", "space_group": "Fddd (70)", "conventional_cell_ang": [[4.78, 0.0, 0.0], [0.0, 8.231, 0.0], [0.0, 0.0, 8.519]], "supercell_ang": [[0.0, 8.231, -8.519], [0.0, -8.231, -8.519], [-9.56, 8.231, 0.0]], "lowest_form": ["Zr 0.00 0.00 0.00", "Si -1.21 0.73 -2.21", "Si 1.25 -0.78 -2.17", "Si -1.21 -0.78 2.20", "Si 1.26 0.73 2.20", "Si -2.41 -1.40 0.01", "Si 2.47 1.33 0.01", "Si 0.03 2.82 0.02", "Si 2.46 -1.39 0.01", "Si -2.49 1.40 -0.06", "Si 0.03 -2.87 0.01", "Ti -1.17 2.02 2.14", "Ti 1.21 2.03 -2.12", "Ti -1.16 -2.09 -2.12", "Ti 1.23 -2.09 2.14", "Si -1.16 3.39 -2.09", "Si 1.24 3.38 2.15", "Si -3.54 0.69 2.15", "Si -3.56 -0.76 -2.12", "Si -1.18 -3.44 2.15", "Si 1.25 -3.44 -2.11", "Si 3.63 0.68 -2.12", "Si 3.63 -0.74 2.15", "Si 0.04 1.31 -4.27", "Si 0.03 -1.38 -4.25", "Si 0.02 1.31 4.29"], "highest_saddle": ["Zr 0.00 0.00 0.00", "Si 0.99 -0.59 -2.27", "Si -1.97 1.12 1.28", "Si 1.38 2.16 0.70", "Si -1.14 -2.32 0.70", "Si 0.06 2.52 -1.51", "Si 0.15 -1.40 2.68", "Si -2.26 -1.48 -1.45", "Ti 0.10 1.31 2.82", "Ti 2.51 1.32 -1.50", "Si 2.70 -1.40 -1.04", "Ti 0.09 -2.88 -1.47", "Ti -1.05 3.37 0.66", "Ti -3.50 -0.82 0.71", "Si 2.42 -0.15 2.75", "Si 3.70 0.55 0.63", "Si -2.42 -0.32 3.00", "Ti -1.10 -0.80 -3.63", "Si 1.31 -3.61 0.68", "Si -1.19 1.95 -3.57", "Si 1.49 0.91 -3.86", "Si -3.83 1.84 0.24"]}, "warnings_in_any_run_including_those_set_aside": {"cutoff_below_recommended": "The cutoff of 420 eV is below the recommended 500 eV.", "neb_end_point": "The first end point is at least 1.573 eV higher than another geometry on the same side of the energy maximum, so the barrier from this end point is underestimated.", "barrier_in_doubt": "The path is highest at an end point, so it has no barrier, to the accuracy of force_tolerance.", "neb_electronic_states": "The barrier may be based on energies from two different electronic states."}, "run_times": ["a stretch of the search, which is many r²SCAN relaxations and elastic bands, in our DFT code, 4 runs (95 atoms): 4,798 to 7,071 s each on 16 vCPUs (AMD EPYC).", "r²SCAN single point, at the higher cutoff and on the finer mesh, in our DFT code, 9 runs (95 atoms): 173 to 207 s each on 16 vCPUs (AMD EPYC)."]}